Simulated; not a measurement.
{"formula": "Pd6GeSb", "space_group": "P4/mmm", "property": "relaxed structure and formation energy", "method": {"name": "r²SCAN", "program": "dft", "known_error": "On alloys and other crystals with few anions or none in our tests, it missed measured formation enthalpies by 0.05 eV per atom and volumes by 1.5% on average. Its competing phases and elements may have used any of our builds. Put on one zero, their energies agreed within 0.13 meV per atom in nine of ten, but about one magnetic run in fifty ended in another state."}, "notes": ["A learned potential took the relaxation's first steps, and DFT finished it. No distortion of lower symmetry was looked for, except any that an order of spins or orbitals brings, so the crystal may be unstable against one.", "The values with spin–orbit coupling rest on a further run, with no atom moved. All the others leave it out.", "The hull is built from a list of measured and predicted phases of these elements, in the same method. Most of those were relaxed by a learned potential and then loosely by DFT, which in a few left the potential's cell as it was.", "In our tests the cohesive energies of 22 transition metals missed by 0.4 eV per atom on average, and a compound carries its elements' errors in proportion.", "The states at the Fermi level are averaged over about 0.1 eV.", "A label such as Pd1 counts that element's sites, in the structure's order.", "The formation energy is relative to fcc Pd (ferromagnetic in r²SCAN, unlike the real metal; the moments lower that metal by about 10 meV per Pd atom), diamond Ge and rhombohedral Sb.", "Our list of phases has no other structure of this formula, so none was compared."], "values": {"formation_energy_eV_per_atom": -0.35, "energy_above_hull_meV_per_atom": 83, "cohesive_energy_eV_per_atom": 4.23, "band_gap_eV": 0.0, "states_at_fermi_level_per_eV_per_atom": 0.39, "unenhanced_sommerfeld_coefficient_mJ_per_K2_per_mol_of_atoms": 0.91, "density_g_per_cm3": 11.13, "volume_Å3_per_atom": 15.53, "magnetic_order": "none", "formation_energy_with_spin_orbit_eV_per_atom": -0.345, "band_gap_with_spin_orbit_eV": 0.0, "states_at_fermi_level_with_spin_orbit_per_eV_per_atom": 0.4, "dimensions_of_bonding": 3, "is_polar": false, "nearest_neighbours_Å": {"Pd–Ge": 2.75, "Pd–Pd": 2.75, "Pd–Sb": 2.81}, "neighbours": {"Pd1": "8 Pd at 2.75 Å and 4 Ge at 2.81 Å [cuboctahedron]", "Pd2": "4 Sb at 2.81 Å and 8 Pd at 2.84 Å [cuboctahedron]", "Pd3": "8 Pd (2 at 2.75, 4 at 2.81 and 2 at 2.84 Å), 2 Ge at 2.75 Å and 2 Sb at 2.84 Å [cuboctahedron]", "Ge": "12 Pd (8 at 2.75 and 4 at 2.81 Å) [cuboctahedron]", "Sb": "12 Pd (4 at 2.81 and 8 at 2.84 Å) [cuboctahedron]"}, "shortest_distances_of_other_pairs_Å": {"Ge–Sb": 3.94, "Ge–Ge": 3.97, "Sb–Sb": 3.97}, "lowest_mixture_of_other_formulas": [{"formula": "Pd3Ge", "space_group": "Pnma", "share_of_atoms": 0.5, "formation_energy_eV_per_atom": -0.439, "structure_is_by_analogy": true}, {"formula": "Pd20Sb7", "space_group": "R-3", "share_of_atoms": 0.45, "formation_energy_eV_per_atom": -0.439, "structure_is_from": "the Materials Project"}, {"formula": "Pd5Sb", "space_group": "C2/m", "share_of_atoms": 0.05, "formation_energy_eV_per_atom": -0.315, "structure_is_by_analogy": true}], "energy_above_that_mixture_meV_per_atom": 83}, "structure": {"cell": {"a": 3.972, "c": 7.873}, "sites": [["Pd", "1a", 0, 0, 0], ["Pd", "1b", 0, 0, 0.5], ["Pd", "4i", 0, 0.5, 0.2413], ["Ge", "1c", 0.5, 0.5, 0], ["Sb", "1d", 0.5, 0.5, 0.5]], "relaxed_in": "r²SCAN", "before_relaxation": {"source": "a calculated one from the Alexandria database", "space_group": "P4/mmm", "cell": {"a": 4.009, "c": 7.923}, "sites": [["Pd", "1a", 0, 0, 0], ["Pd", "1b", 0, 0, 0.5], ["Pd", "4i", 0, 0.5, 0.2415], ["Ge", "1c", 0.5, 0.5, 0], ["Sb", "1d", 0.5, 0.5, 0.5]]}}, "notes_on_the_results": {"notes": ["No lower state came from starting with parallel spins."]}, "run_times": {"relaxation_and_ground_state": ["The learned potential PET-MAD, first guess at the structure, which DFT may not use (8 atoms): 14 s on 4 vCPUs (Intel Xeon).", "r²SCAN single point, 5 runs (8 atoms): from 8 s (64 k-points, spin-polarised) to 15 s (810 k-points) on 4 vCPUs (AMD EPYC), summing to 52 s.", "r²SCAN relaxation (8 atoms, 294 k-points, 4 steps): 16 s on 4 vCPUs (Intel Xeon).", "r²SCAN single point with band energies (8 atoms, 384 k-points, bands at 178 k-points): 18 s on 4 vCPUs (AMD EPYC).", "r²SCAN single point with density of states (8 atoms, 144 k-points, 1,152-point k-mesh for the density of states): 14 s on 4 vCPUs (AMD EPYC).", "r²SCAN+SOC single point with density of states (8 atoms, 144 k-points, 1,152-point k-mesh for the density of states): 19 s on 16 vCPUs (AMD EPYC).", "Together these used 13 vCPU-minutes."]}}